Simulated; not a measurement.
{"formula": "Ti3CuN", "space_group": "Cmcm", "property": "orbital make-up of the electronic states", "method": {"name": "r²SCAN, with Löwdin's projections of the states", "program": "our DFT code", "known_error": "In our tests on 61 crystals, our DFT code and VASP agreed within 0.05 eV on a centre and 1 point on a share nine times in ten, but another choice of orbitals often changes a share by 10 to 60% of itself, and typically moves a centre by 0.1 eV, or by 0.3 for an early metal's d and 0.7 for a metal's p."}, "notes": ["Our DFT code projects the states on free atoms' orbitals, made orthogonal by Löwdin's method, and our own script averages over energy, so counts and shares are approximate.", "A shell's centre is the mean energy of the middle 80% of its filled states, over all its element's atoms, and its marks are the means around their 10% and 90% points. Its count includes its share of the bonds, so a formally empty shell has one too.", "What a shell has below the lowest energy that is counted, as in the 2s bands of N, O and F, is left out, so its count can be short.", "Energies are from the Fermi level, and states are counted down to −12 eV. A shell may have gaps between its marks, so its centre is a mean and needn't be a level. Weight in a distant band can pull a mark far out, and the centre too.", "Densities of states are of both spins, and are converged to about 5%, except beside narrow peaks and in dips. Those at the Fermi level are averaged over about 0.1 eV, so beside a steep edge they take in its tail.", "The rest of the states lies in shells that aren't named, such as most elements' outer s, or in no orbital, as between the atoms. Most metals' empty p shells aren't projected on, so their neighbours' counts and shares take in part of that weight."], "values": {"filled_shells": {"Ti 3d": {"electrons_per_atom": 2.8, "centre_eV": -1.93, "lower_mark_eV": -5.4, "upper_mark_eV": -0.3}, "Cu 3d": {"electrons_per_atom": 9.6, "centre_eV": -3.63, "lower_mark_eV": -4.0, "upper_mark_eV": -3.0}, "N 2p": {"electrons_per_atom": 4.2, "centre_eV": -5.32, "lower_mark_eV": -6.3, "upper_mark_eV": -3.7}}, "states_at_the_fermi_level_per_eV_per_atom": 0.74, "mean_states_per_eV_per_atom_in_ranges_from_the_fermi_level": {"−1.5 to 0 eV": 0.83, "−0.3 to 0 eV": 0.67, "0 to 0.3 eV": 0.72, "0 to 1.5 eV": 0.74}, "shares_at_the_fermi_level_percent": {"Ti 3d": 82, "Cu 3d": 6, "N 2p": 1, "the rest": 11}, "states_at_the_fermi_level_per_eV_per_atom_of_its_element": {"Ti 3d": 1.01, "Cu 3d": 0.21, "N 2p": 0.038}}, "structure": {"cell": {"a": 3.045, "b": 10.458, "c": 8.191}, "sites": [["Ti", "4c", 0, 0.0486, 0.25], ["Ti", "8f", 0, 0.3725, 0.0498], ["Cu", "4c", 0, 0.7483, 0.25], ["N", "4a", 0, 0, 0]], "relaxed_in": "r²SCAN", "starting_structure": "a calculated one, made by putting other elements into a structure from the Materials Project or the Crystallography Open Database and relaxing it with the learned potential PET-OMat"}, "ground_state": {"method": "r²SCAN", "program": "our DFT code", "energy_above_hull_meV_per_atom": 0, "magnetic_order": "none"}, "notes_on_the_results": {"notes": ["Within 1.5 eV of the Fermi level the density of states, per eV and atom and averaged over about 0.1 eV, is highest (1.09) at −1.10 eV. Within 1.5 eV of the Fermi level it is lowest (0.58) at −0.40 eV."]}, "run_times": {"this_property": ["Our DFT code, r²SCAN single point with density of states (10 atoms, 720 k-points, 3,872-point k-mesh for the density of states): 34 s on 16 vCPUs (AMD EPYC)."]}}